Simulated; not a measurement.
{"material": "amorphous Mg₂P₂O₇ on Si", "family": "amorphous insulators on silicon, germanium and other cubic channels", "design": {"channel": "Si", "host": "P", "guest": "Mg", "share": 0.5, "nitrogen": 0}, "what": "one cell of amorphous Mg₂P₂O₇", "formula": "Mg22O77P22", "method": "Quenched from the melt with the learned potential PET-MAD, which also gave the vibrations, and relaxed with its cell in r²SCAN (our DFT code). The gap with vibrations is from one snapshot, so its difference from the gap at rest is noisy. A gap is at Γ. It passes over one filled level for every 20 anions, and up to as many empty ones that are spread over fewer than ten atoms. The optical permittivity is from r²SCAN in VASP.", "check_against_measurements": {"summary": "This method failed its check, against internal photoemission from one group on 12 channels and photoemission from seven groups on silicon. Between channels, a change in the insulator's conduction edge over the channel's valence edge was 0.68 eV off (root mean square), where 0.5 was allowed and predicting no change gives 0.70. A change of insulator was 0.69 eV off for electrons, against 0.64, and 0.87 for holes, against 0.92. Without silica, both were about twice as far off as predicting no change. Against internal photoemission, the conduction edges of insulators other than silica lay 0.5 eV too low on silicon, on average, and 0.5 eV too high on germanium. Barriers for holes were 0.7 eV too high on average, and Al₂O₃'s and HfO₂'s on silicon 0.9 to 2.3 eV too high. Nine of the alloy channels weren't compared, SiGe among them. The channel's gap, which the barrier for electrons subtracts, is unchecked, as are the density, the permittivity and the bonds.", "properties": {}}, "caveats": ["By our own rule, a cell is partly crystallised if its cations' strongest Bragg peak is over half a perfect crystal's. Glassy ones have 0.15 to 0.4 of it, and some lie between.", "The hybrid's gaps of these glasses can miss those of real films by about 2 eV either way. Silica's is 9.9 eV against a measured 8.9 (Afanas'ev and Stesmans, 2000)."], "quench_ps": 15.0, "partly_crystallised": false, "density_g_cm3": 2.402, "optical_permittivity_zz": 2.21, "gap_ev": {"r2scan": 5.138, "hse06": 6.259, "dielectric_dependent_pbe0": 9.106, "dielectric_dependent_pbe0_with_vibrations": 8.94}, "cations": {"Mg": {"anions_around": 4.636, "median_bond_angstrom": 2.005}, "P": {"anions_around": 4.0, "median_bond_angstrom": 1.534}}, "largest_force_left_ev_angstrom": 0.017, "structure_from_learned_potential": {"lattice_angstrom": [[12.034, 0.0, 0.0], [0.0, 12.034, 0.0], [0.0, 0.0, 12.034]], "sites_fractional": [["Mg", 0.5075, 0.41, 0.1162], ["P", 0.6617, 0.1257, 0.8398], ["O", 0.754, 0.4524, 0.049], ["Mg", 0.2753, 0.8024, 0.4361], ["O", 0.1263, 0.8749, 0.4027], ["O", 0.871, 0.6774, 0.8809], ["O", 0.8168, 0.5568, 0.4246], ["P", 0.0054, 0.4321, 0.9201], ["P", 0.6788, 0.5198, 0.9774], ["O", 0.9513, 0.9883, 0.4332], ["P", 0.4141, 0.0172, 0.539], ["O", 0.4995, 0.8908, 0.8528], ["Mg", 0.7642, 0.9099, 0.7214], ["O", 0.6079, 0.2913, 0.1158], ["O", 0.6838, 0.8503, 0.5907], ["O", 0.3686, 0.1056, 0.6197], ["Mg", 0.792, 0.2919, 0.0148], ["O", 0.5286, 0.4608, 0.4679], ["O", 0.3405, 0.4461, 0.5557], ["P", 0.0683, 0.9665, 0.4678], ["O", 0.6609, 0.6398, 0.0192], ["O", 0.1041, 0.9666, 0.8909], ["O", 0.1851, 0.1476, 0.9319], ["O", 0.1582, 0.4481, 0.457], ["O", 0.5287, 0.7176, 0.268], ["P", 0.4696, 0.421, 0.5785], ["O", 0.3853, 0.8117, 0.0931], ["O", 0.3192, 0.8856, 0.2805], ["Mg", 0.6776, 0.0372, 0.1231], ["O", 0.9732, 0.8688, 0.2257], ["O", 0.5481, 0.1682, 0.8128], ["Mg", 0.7691, 0.6811, 0.5335], ["Mg", 0.085, 0.7628, 0.2754], ["O", 0.9075, 0.8493, 0.0214], ["O", 0.9182, 0.7636, 0.5668], ["Mg", 0.8405, 0.9136, 0.3443], ["O", 0.504, 0.4925, 0.6746], ["O", 0.4822, 0.3104, 0.3276], ["P", 0.3628, 0.1013, 0.1198], ["P", 0.4874, 0.4338, 0.3428], ["O", 0.7194, 0.9867, 0.435], ["O", 0.2699, 0.9975, 0.1024], ["O", 0.5753, 0.4827, 0.2637], ["Mg", 0.3675, 0.8852, 0.748], ["O", 0.7299, 0.5261, 0.8546], ["Mg", 0.1152, 0.0446, 0.0366], ["O", 0.4152, 0.5862, 0.1052], ["P", 0.6807, 0.2311, 0.2038], ["O", 0.4871, 0.2991, 0.5923], ["O", 0.377, 0.4885, 0.3228], ["O", 0.1873, 0.3257, 0.6266], ["O", 0.8141, 0.7557, 0.3715], ["O", 0.1403, 0.0669, 0.4824], ["P", 0.8652, 0.6421, 0.3394], ["O", 0.3953, 0.1581, 0.016], ["Mg", 0.5288, 0.7193, 0.1034], ["O", 0.5473, 0.0066, 0.5628], ["O", 0.3493, 0.4023, 0.0463], ["O", 0.7368, 0.2096, 0.8908], ["Mg", 0.014, 0.8216, 0.8852], ["Mg", 0.4325, 0.2164, 0.7206], ["Mg", 0.7741, 0.7596, 0.9871], ["P", 0.3343, 0.5286, 0.0233], ["O", 0.2133, 0.5599, 0.0615], ["P", 0.5337, 0.7306, 0.3962], ["Mg", 0.741, 0.4714, 0.2927], ["O", 0.3186, 0.1709, 0.2114], ["O", 0.0626, 0.9154, 0.5963], ["O", 0.6086, 0.8551, 0.0383], ["O", 0.4147, 0.7101, 0.4328], ["O", 0.3635, 0.9052, 0.5715], ["O", 0.8276, 0.5993, 0.2263], ["O", 0.3524, 0.5561, 0.9029], ["O", 0.0163, 0.5274, 0.0109], ["O", 0.1199, 0.4011, 0.8808], ["O", 0.1143, 0.6972, 0.9301], ["O", 0.0675, 0.6857, 0.1332], ["O", 0.974, 0.0312, 0.0971], ["O", 0.1905, 0.7009, 0.5517], ["O", 0.7138, 0.0556, 0.7507], ["P", 0.102, 0.628, 0.0318], ["O", 0.6366, 0.0305, 0.9453], ["P", 0.8409, 0.5818, 0.805], ["P", 0.1921, 0.6876, 0.678], ["P", 0.6038, 0.902, 0.9189], ["O", 0.9368, 0.4899, 0.819], ["O", 0.4488, 0.0056, 0.1574], ["P", 0.635, 0.9264, 0.501], ["P", 0.9156, 0.9239, 0.1277], ["O", 0.2961, 0.0087, 0.8187], ["O", 0.7043, 0.8476, 0.8608], ["O", 0.8158, 0.6042, 0.6871], ["O", 0.9404, 0.3392, 0.967], ["O", 0.1809, 0.5688, 0.7116], ["O", 0.2805, 0.7531, 0.7359], ["O", 0.5651, 0.4653, 0.9586], ["O", 0.4002, 0.0512, 0.4207], ["O", 0.9927, 0.6488, 0.3548], ["Mg", 0.3794, 0.1958, 0.3594], ["Mg", 0.2966, 0.2723, 0.9457], ["O", 0.7744, 0.1784, 0.1283], ["O", 0.6183, 0.1289, 0.2463], ["P", 0.3553, 0.9064, 0.1661], ["O", 0.5575, 0.8611, 0.4172], ["Mg", 0.2023, 0.1588, 0.5939], ["O", 0.3535, 0.334, 0.8068], ["Mg", 0.3597, 0.6411, 0.2777], ["Mg", 0.4614, 0.458, 0.8279], ["P", 0.9878, 0.8235, 0.6482], ["Mg", 0.1314, 0.6008, 0.4283], ["O", 0.2718, 0.268, 0.4553], ["O", 0.1348, 0.1093, 0.7316], ["O", 0.7326, 0.3115, 0.286], ["O", 0.6194, 0.6676, 0.4589], ["O", 0.7959, 0.9406, 0.173], ["Mg", 0.2198, 0.4215, 0.7563], ["O", 0.2176, 0.6862, 0.3246], ["O", 0.0726, 0.7482, 0.7171], ["P", 0.2344, 0.3714, 0.5163], ["P", 0.1809, 0.0568, 0.835], ["O", 0.9221, 0.874, 0.7455]]}, "structure_after_r2scan": {"lattice_angstrom": [[11.941, 0.27, -0.958], [0.27, 11.342, 0.1], [-0.958, 0.1, 12.578]], "sites_fractional": [["Mg", 0.4885, 0.4014, 0.1785], ["P", 0.6784, 0.1323, 0.8345], ["O", 0.7843, 0.4196, 0.0232], ["Mg", 0.2653, 0.777, 0.4654], ["O", 0.1174, 0.8836, 0.4078], ["O", 0.8916, 0.6784, 0.8754], ["O", 0.8281, 0.5936, 0.4121], ["P", 0.0438, 0.416, 0.9311], ["P", 0.6993, 0.5005, 0.9559], ["O", 0.933, 0.9991, 0.4116], ["P", 0.3892, 0.0061, 0.5515], ["O", 0.4998, 0.902, 0.8576], ["Mg", 0.7595, 0.898, 0.7342], ["O", 0.5894, 0.2751, 0.1706], ["O", 0.6826, 0.8398, 0.5997], ["O", 0.3509, 0.0937, 0.6322], ["Mg", 0.8546, 0.2533, 0.0138], ["O", 0.491, 0.4739, 0.4914], ["O", 0.2929, 0.4673, 0.5242], ["P", 0.0524, 0.9768, 0.4625], ["O", 0.6923, 0.625, 0.0036], ["O", 0.0922, 0.976, 0.8865], ["O", 0.1976, 0.1455, 0.943], ["O", 0.0869, 0.4596, 0.4578], ["O", 0.5348, 0.7263, 0.2749], ["P", 0.4192, 0.4371, 0.5814], ["O", 0.4336, 0.7988, 0.0682], ["O", 0.3059, 0.8094, 0.2146], ["Mg", 0.7043, 0.0247, 0.1057], ["O", 0.0616, 0.9273, 0.1484], ["O", 0.5642, 0.1939, 0.8127], ["Mg", 0.7744, 0.6748, 0.5428], ["Mg", 0.085, 0.7904, 0.2577], ["O", 0.9184, 0.868, 0.9919], ["O", 0.9203, 0.7587, 0.5535], ["Mg", 0.7777, 0.9814, 0.3617], ["O", 0.4455, 0.5153, 0.6751], ["O", 0.4658, 0.289, 0.3783], ["P", 0.3709, 0.0815, 0.1317], ["P", 0.484, 0.419, 0.3758], ["O", 0.6924, 0.0181, 0.4803], ["O", 0.2877, 0.9767, 0.0799], ["O", 0.5913, 0.4477, 0.3324], ["Mg", 0.3597, 0.8785, 0.7588], ["O", 0.7482, 0.5226, 0.8413], ["Mg", 0.1194, 0.0445, 0.039], ["O", 0.4759, 0.5622, 0.1051], ["P", 0.7076, 0.223, 0.2094], ["O", 0.4382, 0.3077, 0.6012], ["O", 0.3883, 0.4803, 0.2953], ["O", 0.181, 0.3151, 0.6012], ["O", 0.7697, 0.8079, 0.3497], ["O", 0.1181, 0.0847, 0.4872], ["P", 0.8246, 0.6919, 0.321], ["O", 0.4167, 0.1469, 0.0471], ["Mg", 0.5886, 0.6975, 0.1291], ["O", 0.5255, 0.9982, 0.5797], ["O", 0.3575, 0.3991, 0.0548], ["O", 0.7723, 0.2057, 0.8804], ["Mg", 0.014, 0.8239, 0.8742], ["Mg", 0.4244, 0.2156, 0.7267], ["Mg", 0.7996, 0.7486, 0.984], ["P", 0.3667, 0.5323, 0.0317], ["O", 0.2647, 0.5945, 0.0867], ["P", 0.5316, 0.7326, 0.3941], ["Mg", 0.7484, 0.4697, 0.3166], ["O", 0.3092, 0.1508, 0.2064], ["O", 0.0507, 0.9255, 0.589], ["O", 0.6435, 0.8598, 0.0369], ["O", 0.4113, 0.7124, 0.4153], ["O", 0.3493, 0.8857, 0.5824], ["O", 0.7514, 0.634, 0.2243], ["O", 0.3555, 0.5657, 0.9164], ["O", 0.0712, 0.5168, 0.0148], ["O", 0.1496, 0.3831, 0.8866], ["O", 0.1324, 0.7108, 0.9431], ["O", 0.086, 0.683, 0.1333], ["O", 0.9521, 0.0815, 0.041], ["O", 0.1703, 0.6943, 0.561], ["O", 0.7052, 0.0534, 0.7464], ["P", 0.1345, 0.6363, 0.0412], ["O", 0.6611, 0.0339, 0.9355], ["P", 0.8558, 0.5737, 0.8062], ["P", 0.1882, 0.6746, 0.6827], ["P", 0.6169, 0.902, 0.9176], ["O", 0.9558, 0.4735, 0.8329], ["O", 0.4526, 0.9758, 0.1924], ["P", 0.6189, 0.9321, 0.5208], ["P", 0.9411, 0.9564, 0.0863], ["O", 0.272, 0.0044, 0.81], ["O", 0.7017, 0.8335, 0.8588], ["O", 0.8327, 0.5971, 0.6884], ["O", 0.9954, 0.3195, 0.986], ["O", 0.1721, 0.5505, 0.7149], ["O", 0.2897, 0.7312, 0.7401], ["O", 0.5844, 0.4561, 0.9185], ["O", 0.3561, 0.043, 0.4365], ["O", 0.9497, 0.7047, 0.3083], ["Mg", 0.3327, 0.1944, 0.3603], ["Mg", 0.3101, 0.2714, 0.9515], ["O", 0.7612, 0.1884, 0.1094], ["O", 0.6959, 0.095, 0.2556], ["P", 0.3728, 0.8681, 0.1412], ["O", 0.5473, 0.8712, 0.4243], ["Mg", 0.1804, 0.1428, 0.6202], ["O", 0.3462, 0.324, 0.8113], ["Mg", 0.3175, 0.6433, 0.2825], ["Mg", 0.4412, 0.467, 0.8251], ["P", 0.985, 0.8284, 0.6389], ["Mg", 0.0718, 0.6263, 0.4259], ["O", 0.2212, 0.2948, 0.4123], ["O", 0.112, 0.1461, 0.7487], ["O", 0.7796, 0.3052, 0.2823], ["O", 0.6208, 0.6619, 0.467], ["O", 0.8489, 0.9412, 0.1544], ["Mg", 0.1952, 0.3859, 0.7451], ["O", 0.1886, 0.6787, 0.3493], ["O", 0.0787, 0.7523, 0.7177], ["P", 0.1886, 0.3795, 0.493], ["P", 0.1679, 0.0666, 0.8426], ["O", 0.9192, 0.8789, 0.7237]]}, "run_times": ["r²SCAN and HSE06 on the channel's crystal in our DFT code (8 atoms): 26 s on 16 vCPUs (Intel Xeon).", "melt, quench and vibrations of the glass with PET-MAD, 6 runs (121 atoms): 3,923 to 8,839 s each on 4 vCPUs (AMD EPYC).", "r²SCAN relaxation of the glass in our DFT code, 6 runs (121 atoms): 111 to 966 s each on 16 vCPUs (AMD EPYC, Intel Xeon).", "levels of the glass in our DFT code, once with HSE06 and twice with dielectric-dependent PBE0, 6 runs (121 atoms): 343 to 695 s each on 16 vCPUs (AMD EPYC, Intel Xeon).", "melt and quench of the insulator on the channel with PET-MAD, 10 runs (236 atoms): 563 to 3,127 s each on 16 vCPUs (AMD EPYC, Intel Xeon).", "r²SCAN relaxation of the stack in our DFT code, 10 runs (236 atoms): 130 to 416 s each on 16 vCPUs (AMD EPYC, Intel Xeon)."]}